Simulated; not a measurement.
{"step": "Ga–H + H₂O → Ga–OH + H₂", "site": "a dangling bond on Ga, backed by three N", "place": "0.7 Å into the GaN from interface 1, the Ga face, (0001), of GaN under SiO₂", "stack": "SiO₂ on the polar faces of GaN", "series": ["a molecule that takes the H off one passivated site (at H155, a dangling bond on Ga, backed by three N) in a stack of SiO₂ on the polar faces of GaN, by the molecule", "water at one passivated site (at H155, a dangling bond on Ga, backed by three N) in a stack of SiO₂ on the polar faces of GaN, by the passivant", "the step X–H + H₂O → X–OH + H₂ (X is the site's own atom), at the dangling bonds in a stack of SiO₂ on the polar faces of GaN"], "model": "The clean cell has 266 atoms and is 11.5 × 11.5 Å in the plane. It repeats 12 Å of GaN and 13 Å of amorphous SiO₂, with no vacuum. In the plane the GaN has r²SCAN's lattice constant (a = 3.184 Å). The film is one small, fully bonded network of about 2.3 g/cm³, which stands in for the glass. Interface 1 has 12 Ga–O bonds to the film. Interface 2 has seven N–Si and four N–Ga bonds to the film, with four Ga atoms in the film beside it. Both faces' bonding was chosen by counting electrons, to fill every bond and to offset the crystal's polarisation. The cell has one threefold Ga atom and three threefold O atoms. The cell is one of 48 networks that were annealed by switching bonds under a model of springs, with six H atoms on chosen sorts of site. The learned potential PET-MAD relaxed the lowest, and r²SCAN chose among eight for a low energy, a clean gap, a small field in the channel and a usual density. The cell was aged until 47 anneals and pushes with PET-MAD proposed nothing that r²SCAN put 0.01 eV lower. r²SCAN then relaxed its atoms and its period. A real interface has many local structures, and this is only one.", "method": "Plane-wave PAW DFT in our DFT code, with waves that fade out about a cutoff of 510 eV and end at 561, the one k-point (¼, ¼, ¼) and 0.01 eV of Gaussian smearing. A model of springs sketched routes for this step, with its possible partners and the sides from which they meet. A learned potential followed those, and proposed 2 routes. The meta-GGA r²SCAN took a single point at each one's top, and relaxed the ends of each, with all atoms free in a fixed lattice. It ran a climbing-image nudged elastic band of five inner images on 1 of them. The screened hybrid HSE06 then relaxed that route's ends and band again. The values in the double range-separated hybrid HISS are single points on HSE06's structures. The values in r²SCAN+rVV10 and the GGA RPBE are single points on r²SCAN's structures. The periodic images of each stage's fitted dipole are removed by this study's own model of layered dielectrics. Every functional's start, top and end were solved with a search for lower electronic states. This is one step at one site of one model, and another mechanism can be lower. The energies have no vibrations, tunnelling or temperature.", "known_errors": "Against 10 measured activation energies of H₂'s reaction with dangling bonds and of the H's loss, with zero-point terms, HSE06 was 0.35 eV off on average (16% of their size). That missed our marks, but beat predicting no change between like cases. The others' mean misses were: HISS 0.36 eV (17%), r²SCAN 0.39 eV (18%). At the Si and Ge of a channel, its barriers counted from H₂ in the gas were on average 0.33 eV too low (21%), and its energies to free an H atom 0.48 eV too high (18%). Some of the measured barriers count from H₂ dissolved in the oxide, which could move that first error by 0.1 eV (6%) either way. Those are all in Si, SiGe, SiC or SiO₂, and no other material's, passivant's or step's energy was checked. In 162 cases drawn at random, a wider search from another seed found a top over 0.1 eV lower in r²SCAN for 11, by up to 1.05 eV (65% of its barrier). In 124 cases, VASP's r²SCAN barrier on the same structures differed by 0.01 eV on average (0.9%).", "notes": ["In HSE06 the molecule starts bonded to Ga149, 1.59 eV under the separated parts, so the barrier from the start includes freeing it from there.", "In HSE06 and r²SCAN the program warned that an end may lie above its minimum, which would make the barrier from it too low.", "In HSE06 and r²SCAN the path passes a well of at least 0.75 eV, so it is more than one step, and only one of its tops was climbed.", "In HSE06 and r²SCAN the path dips at least 0.75 eV under its end on that side of the top, so the barrier from that dip is higher."], "conventions": "The reaction energy is the end's less the start's. Each is this route's own local minimum, with the reactants or the products side by side, and their lowest form can lie well under it. Atoms keep their numbers in the clean stack, but for added ones and the site's own H, which follow those, and z runs across the layers. Each near atom is given in one periodic image, so a bond may cross the cell's edge. An IAO charge is an atom's charge in our DFT code's intrinsic atomic orbitals.", "bonds_in_HSE06": {"broken": ["Ga141–H267", "Ga149–O268", "O268–H270"], "formed": ["Ga141–O268", "Ga149–O152", "H267–H270"]}, "barrier_eV": {"HSE06": 2.67, "HISS": 2.93, "r²SCAN": 2.66, "r²SCAN+rVV10": 2.63, "RPBE": 2.66}, "reverse_barrier_eV": {"HSE06": 0.39, "HISS": 0.53, "r²SCAN": 0.48, "r²SCAN+rVV10": 0.46, "RPBE": 0.5}, "reaction_energy_eV": {"HSE06": 2.28, "HISS": 2.4, "r²SCAN": 2.18, "r²SCAN+rVV10": 2.17, "RPBE": 2.16}, "eV over the neutral passivated site alone and H₂O in the gas": {"start": {"HSE06": -1.59, "HISS": -1.8, "r²SCAN": -1.8, "r²SCAN+rVV10": -2.01, "RPBE": -1.01}, "top": {"HSE06": 1.08, "HISS": 1.13, "r²SCAN": 0.86, "r²SCAN+rVV10": 0.62, "RPBE": 1.64}, "end": {"HSE06": 0.69, "HISS": 0.6, "r²SCAN": 0.38, "r²SCAN+rVV10": 0.15, "RPBE": 1.15}}, "agreement_of_the_functionals": {"spread_of_the_barrier": "0.30 eV, or 11% of HSE06's barrier", "all_give_the_reaction_energy_one_sign": true}, "paths": {"HSE06": {"distance_along_it_angstrom": [0.0, 2.28, 4.94, 7.58, 8.44, 8.69, 10.93], "uncorrected_energy_eV": [0.0, 0.56, 2.68, 1.53, 1.6, 1.62, 2.28], "lengths_angstrom": {"Ga141–H267": [1.52, 1.53, 1.91, 3.64, 3.58, 3.55, 3.76], "Ga141–O268": [3.63, 3.17, 2.02, 1.89, 1.91, 1.91, 1.79], "Ga149–O152": [3.22, 2.89, 2.05, 1.88, 1.87, 1.88, 2.03], "Ga149–O268": [1.93, 1.94, 2.5, 3.21, 3.28, 3.28, 3.52], "H267–H270": [3.32, 2.15, 2.19, 2.51, 2.23, 2.17, 0.76], "O268–H270": [0.99, 0.98, 0.96, 1.04, 1.0, 1.0, 1.99]}}, "r²SCAN": {"distance_along_it_angstrom": [0.0, 2.3, 5.03, 7.46, 8.68, 10.1, 11.86], "uncorrected_energy_eV": [0.0, 0.57, 2.67, 1.57, 1.43, 1.81, 2.18], "lengths_angstrom": {"Ga141–H267": [1.52, 1.52, 1.92, 3.54, 3.71, 3.47, 3.77], "Ga141–O268": [3.65, 3.19, 2.02, 1.89, 1.88, 1.93, 1.79], "Ga149–O152": [3.21, 2.85, 2.02, 1.88, 1.88, 1.86, 2.03], "Ga149–O268": [1.93, 1.95, 2.51, 3.2, 3.26, 3.38, 3.53], "H267–H270": [3.32, 2.18, 2.21, 2.44, 2.54, 1.8, 0.75], "O268–H270": [1.0, 0.98, 0.97, 1.06, 1.05, 0.98, 2.01]}}}, "hydrogen's_vibrations_in_r²SCAN": {"moving_atoms_with_all_others_held": ["H267", "H270"], "harmonic_modes_per_cm": {"start": [629, 679, 836, 1305, 2142, 2922], "top": [463, 836, 957, 1112, 1233, 3621], "end": [379, 542, 611, 704, 819, 4128]}, "note": "The top's unstable mode needs atoms that are held here, so it isn't among these, and the top's zero-point term keeps a mode too many.", "zero_point_energy_to_add_eV": {"barrier": {"H": -0.018, "D": -0.013}, "reverse_barrier": {"H": 0.064, "D": 0.046}, "reaction_energy": {"H": -0.082, "D": -0.058}}}, "rates": {"about": "Estimates as (kT/h) exp(−barrier/kT), with any zero-point term above, and with no entropy or tunnelling. They are for atoms that already lie as at that end, so the supply of a reactant isn't in them. A barrier under 0.15 eV has none, nor has a path with no top between its ends, or an end that is held or that lies over a dip. The isotope ratio is from the harmonic partition functions of the modes above. An error of 0.1 eV is a factor of 18 at 125 °C, and of 6 at 400 °C.", "forward at 125 °C": {"log10_per_second": {"HSE06": -20.7, "HISS": -23.9, "r²SCAN": -20.5, "r²SCAN+rVV10": -20.1, "RPBE": -20.5}, "spread_in_decades": 3.8, "rate_over_that_with_D_for_every_moving_H": 1.1}, "forward at 400 °C": {"log10_per_second": {"HSE06": -6.7, "HISS": -8.7, "r²SCAN": -6.6, "r²SCAN+rVV10": -6.4, "RPBE": -6.6}, "spread_in_decades": 2.3, "rate_over_that_with_D_for_every_moving_H": 1.0}}, "electrons_in_HSE06": {"gap of GaN, eV": 3.21, "start": {"iao_charges": {"H267": -0.1, "O268": -0.65, "H269": 0.41, "H270": 0.41, "Ga141": 0.66}, "localised orbitals over the valence edge of GaN": [{"eV": -0.09, "spin": "both", "filling": 1.0, "largest_shares": {"H267": 0.21, "N125": 0.1, "H156": 0.07, "N123": 0.07}}]}, "top": {"iao_charges": {"H267": -0.21, "O268": -0.65, "H269": 0.38, "H270": 0.43, "Ga141": 0.89}, "localised orbitals over the valence edge of GaN": [{"eV": 0.54, "spin": "both", "filling": 1.0, "largest_shares": {"H267": 0.36, "N123": 0.09, "N122": 0.07, "H156": 0.07}}]}, "end": {"iao_charges": {"H267": -0.01, "O268": -0.78, "H269": 0.39, "H270": 0.1, "Ga141": 0.93}}}, "ends_in_HSE06": {"start": [{"atom": "H267", "bonds_angstrom": {"Ga141": 1.524}}, {"atom": "O268", "bonds_angstrom": {"H269": 0.993, "H270": 0.994, "Ga149": 1.927}, "bond_angles_degrees": [110.7, 114.0, 124.6]}, {"atom": "H269", "bonds_angstrom": {"O268": 0.993}}, {"atom": "H270", "bonds_angstrom": {"O268": 0.994}}, {"atom": "Ga141", "bonds_angstrom": {"H267": 1.524, "N125": 1.95, "N123": 1.973, "N126": 2.007}, "bond_angles_degrees": [105.1, 106.3, 107.7, 108.7, 112.8, 115.9]}], "end": [{"atom": "H267", "bonds_angstrom": {"H270": 0.757}}, {"atom": "O268", "bonds_angstrom": {"H269": 0.956, "Ga141": 1.791}, "bond_angles_degrees": [116.0]}, {"atom": "H269", "bonds_angstrom": {"O268": 0.956}}, {"atom": "H270", "bonds_angstrom": {"H267": 0.757}}, {"atom": "Ga141", "bonds_angstrom": {"O268": 1.791, "N125": 1.917, "N123": 1.936, "N126": 1.948}, "bond_angles_degrees": [100.8, 103.1, 109.5, 110.1, 110.5, 122.3]}]}, "near_atoms_in_HSE06_angstrom": {"start": {"H270": [-1.65, 0.75, 0.4], "O268": [-1.37, 1.33, -0.35], "H269": [-0.54, 1.84, -0.1], "O152": [-0.77, -1.76, -0.47], "H267": [1.41, -0.06, -0.56], "Ga141": [1.56, 0.05, -2.08], "O260": [-2.12, -0.4, 1.39], "Ga149": [-1.47, 0.86, -2.21], "Si201": [-2.07, -1.78, 0.45], "O154": [0.95, 2.61, -0.23], "N123": [-0.19, -0.4, -2.88], "Ga148": [-0.67, -2.16, -2.23], "O219": [2.76, 1.01, 1.08], "O259": [2.39, -1.58, 1.44], "O242": [-1.97, -2.99, 1.48], "Si178": [1.93, 2.39, 1.05], "Ga142": [0.77, 3.11, -2.01], "N135": [-0.97, 2.64, -2.8], "N126": [2.05, 1.86, -2.78], "Si197": [3.53, -0.41, 1.25], "O223": [1.06, 2.46, 2.4], "O226": [0.53, -3.58, 1.9], "Si198": [2.06, -3.05, 2.04], "H156": [2.4, -3.05, -0.61], "N125": [2.9, -1.17, -2.8], "Si182": [-3.26, -0.27, 2.55], "Ga138": [2.43, -2.94, -2.13], "Si189": [-1.0, -4.03, 2.22], "O229": [4.39, -0.67, -0.09], "N122": [0.65, -3.47, -2.8], "O254": [-3.61, 1.31, 2.74], "O153": [-1.53, 4.45, -0.57], "Ga110": [2.9, -1.17, -4.71]}, "top, those over 0.1 Å from the start": {"H270": [0.0, 0.0, 0.0], "O268": [0.4, 0.64, -0.6], "H269": [0.66, 1.54, -0.2], "O152": [-1.45, -0.94, -0.85], "H267": [0.85, -1.68, -1.13], "Ga141": [1.41, -0.17, -2.15], "O260": [-2.27, -0.2, 1.41], "Ga149": [-1.52, 0.6, -2.21], "Si201": [-2.39, -1.45, 0.37], "O154": [1.18, 2.87, -0.16], "N123": [-0.23, -0.49, -3.07], "Ga148": [-0.6, -2.17, -2.16], "O259": [2.44, -1.49, 1.4], "O242": [-1.75, -2.75, 1.06], "Si178": [2.11, 2.58, 1.14], "N135": [-1.05, 2.49, -2.64], "N126": [1.99, 1.72, -2.72], "Si197": [3.56, -0.31, 1.24], "O223": [1.22, 2.62, 2.46], "O226": [0.59, -3.44, 1.79], "Si198": [2.11, -2.95, 2.04], "H156": [2.48, -3.31, -0.57], "N125": [2.87, -1.27, -2.75], "Si182": [-3.34, -0.04, 2.6], "Ga138": [2.33, -3.06, -2.07], "Si189": [-0.97, -3.78, 2.03], "O229": [4.41, -0.57, -0.1], "N122": [0.57, -3.66, -2.75], "O254": [-3.63, 1.54, 2.82], "O153": [-1.28, 4.8, -0.72], "Ga110": [2.86, -1.26, -4.69]}, "end, those over 0.1 Å from the start": {"H270": [0.57, -2.24, -0.35], "O268": [1.41, -0.45, -0.54], "H269": [0.76, 0.04, -0.04], "O152": [-1.32, -0.85, -0.83], "H267": [0.19, -2.9, -0.34], "Ga141": [1.58, 0.02, -2.26], "O260": [-2.27, -0.19, 1.44], "Ga149": [-1.49, 0.62, -2.22], "Si201": [-2.28, -1.41, 0.38], "O154": [1.09, 2.59, -0.24], "N123": [-0.13, -0.46, -3.02], "O219": [2.77, 1.06, 1.23], "O259": [2.5, -1.61, 1.57], "O242": [-1.7, -2.73, 1.09], "N135": [-1.02, 2.49, -2.66], "O223": [1.04, 2.59, 2.4], "Si198": [2.12, -3.07, 2.12], "H156": [2.6, -3.08, -0.63], "Si182": [-3.37, -0.11, 2.6], "Si189": [-0.99, -3.83, 2.06], "O254": [-3.74, 1.46, 2.83]}}, "other_routes_in_r²SCAN": ["Its start relaxed to quite another structure."], "run_times": ["r²SCAN relaxation in our DFT code (266 atoms): 59 s on 16 vCPUs (AMD EPYC).", "r²SCAN single point with a search for lower states in our DFT code, 4 runs (266 to 269 atoms): 203 to 445 s each on 16 vCPUs (AMD EPYC, AMD EPYC 9755, Intel Xeon, Intel Xeon 6975P-C).", "sketches of the reaction's routes from a model of springs: 4 s on 2 vCPUs (AMD EPYC).", "searches for saddles and their ends with a learned potential, and not DFT (269 atoms): 138 s on one shared H100.", "r²SCAN single point in our DFT code, 2 runs (269 atoms): 58 to 106 s each on 16 vCPUs (AMD EPYC, Intel Xeon).", "r²SCAN relaxation of a reaction's end in our DFT code, 6 runs (269 atoms): 86 to 531 s each on 16 vCPUs (AMD EPYC, Intel Xeon).", "r²SCAN elastic band in our DFT code (269 atoms): 5,945 s on 16 vCPUs (Intel Xeon).", "HSE06 relaxation in our DFT code (266 atoms): 371 s on 16 vCPUs (AMD EPYC).", "HSE06 single point with a search for lower states in our DFT code (266 atoms): 41 s on one H200.", "HSE06 relaxation of a reaction's end in our DFT code, 2 runs (269 atoms): 347 to 726 s each on 16 vCPUs (AMD EPYC 9755, AMD EPYC 9R45).", "HSE06 elastic band in our DFT code (269 atoms): 8,029 s on 32 vCPUs (AMD EPYC 9755).", "HSE06 single point with a search for lower states in our DFT code, 3 runs (269 atoms): 1,603 to 1,829 s each on 32 vCPUs (AMD EPYC 9755).", "HISS single point with a search for lower states in our DFT code, 3 runs (269 atoms): 1,741 to 1,875 s each on 32 vCPUs (AMD EPYC 9755).", "HISS single point with a search for lower states in our DFT code (266 atoms): 93 s on one H200.", "RPBE single point with a search for lower states in our DFT code, 4 runs (266 to 269 atoms): 166 to 270 s each on 16 vCPUs (AMD EPYC, AMD EPYC 9755, Intel Xeon).", "r²SCAN+rVV10 single point with a search for lower states in our DFT code, 4 runs (266 to 269 atoms): 204 to 341 s each on 16 vCPUs (AMD EPYC, Intel Xeon, Intel Xeon Platinum 8488C).", "r²SCAN displacements of hydrogen in our DFT code, 3 runs (269 atoms): 633 to 977 s each on 16 vCPUs (AMD EPYC 9755, Intel Xeon)."]}